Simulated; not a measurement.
{"formula": "LaGe3", "space_group": "R-3m", "property": "Raman spectrum", "method": {"name": "harmonic modes at Γ, from force constants by perturbation theory in r²SCAN", "program": "The DFT code, with our own scripts for the modes and their symmetries", "known_error": "In our tests on 8 metals, half of 23 measured Raman lines were met within 2.1%, but three were 13 to 15% off; none of those crystals had an imaginary mode at Γ."}, "notes": ["Only a few kinds of bond are examined in naming a mode's motion, so it may also stretch others.", "The lines' areas aren't calculated.", "The k-points can move a metal's low modes far: in our tests a denser mesh raised one by half in one metal, and made a large imaginary one real in another.", "Wavevectors q are in the reciprocal axes of the conventional cell."], "caution": "Some of these results are doubtful; see the notes after them.", "values": {"lines_allowed_by_symmetry": 7, "strongest_line_cm-1": null, "strongest_line_percent_of_area": null, "strongest_line_efficiency_1e-9_per_cm_per_sr": null, "total_efficiency_1e-9_per_cm_per_sr": null, "lines": [{"frequency_cm-1": 87, "symmetry": "Eg", "kinetic_energy_and_motion": "La 61%, Ge 39%"}, {"frequency_cm-1": 89, "symmetry": "A1g", "kinetic_energy_and_motion": "La 88%"}, {"frequency_cm-1": 100, "symmetry": "Eg", "kinetic_energy_and_motion": "Ge 93%"}, {"frequency_cm-1": 119, "symmetry": "Eg", "kinetic_energy_and_motion": "Ge 87%"}, {"frequency_cm-1": 132, "symmetry": "A1g", "kinetic_energy_and_motion": "Ge 88%; stretches Ge–Ge"}, {"frequency_cm-1": 170, "symmetry": "Eg", "kinetic_energy_and_motion": "Ge 81%, La 19%; stretches Ge–Ge"}, {"frequency_cm-1": 218, "symmetry": "A1g", "kinetic_energy_and_motion": "Ge 100%; stretches Ge–Ge"}], "optical_modes_by_where_symmetry_allows_them": {"Raman": "3A1g + 4Eg", "infrared": "5A2u + 7Eu", "neither Raman nor infrared": "2A1u + A2g"}}, "structure": {"cell": {"a": 6.425, "c": 22.12}, "sites": [["La", "3a", 0, 0, 0], ["La", "6c", 0, 0, 0.2167], ["Ge", "9e", 0.5, 0, 0], ["Ge", "18h", 0.1361, 0.8639, 0.5575]], "relaxed_in": "r²SCAN", "starting_structure": "a calculated one from the Open Quantum Materials Database"}, "ground_state": {"method": "r²SCAN", "program": "dft", "energy_above_hull_meV_per_atom": 101, "magnetic_order": "none"}, "notes_on_the_results": {"notes": ["In r²SCAN the crystal has no gap, so any laser would be in resonance.", "An imaginary frequency means that in r²SCAN the crystal would distort along that vibration. Moving the atoms along the vibration at 33i cm⁻¹ would lower the space group to R3m.", "An imaginary mode, A2u at 33i cm⁻¹, isn't Raman-active, and so isn't among the lines.", "Its harmonic spectrum, by frozen waves, has a mode of 49i cm⁻¹ at q = (0, 0, 3/2), so the crystal may distort at 0 K, and all of this is for the undistorted structure.", "The remaining notes are on the crystal's structure and ground state.", "Another structure of this formula, one built by analogy in space group Cmcm, lies 22 meV per atom below the crystal."]}, "run_times": {"this_property": ["r²SCAN DFPT Γ-point phonons with their ground state (12 atoms, 432 k-points): 36 min on 16 vCPUs (AMD EPYC)."]}}